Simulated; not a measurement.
{"material": "amorphous In₈₁Sn₁₉ oxide", "family": "amorphous oxide semiconductors", "design": {"base": "In", "second": "Sn", "second_percent": 19, "third": null, "third_percent": 0, "fourth": null, "fourth_percent": 0}, "nominal_atomic_percent": {"In": 31.21, "O": 61.46, "Sn": 7.32}, "method": "The learned potential PET-MAD-S 1.6 cooled 6 melts of about 102 atoms (starting temperature 3200 to 3800 K) at 71 to 250 K/ps, with its pressure corrected to DFT's, to 45% of their starting temperature, and then to 300 K in a few ps. r²SCAN+rVV10 then relaxed each glass's atoms and volume at 0 K. Springs kept the hot anions from pairing. So fast a quench leaves more disorder than a real glass has, and the composition may really crystallise or unmix. VASP then calculated the cells in r²SCAN+rVV10 at one k-point, without spin. A cell counts as relaxed if no force is over 0.15 eV/Å. A learned potential proposes how the ions follow a strain or a field, and directions in which it slides are pinned. That can leave one cell's modulus a fifth too high. The moduli are Voigt's averages, an upper bound. Neighbours are counted within 1.32 times the cation's usual distance to its three nearest anions, and their means are over the cations. The mean bond length averages each kind of bond's median. The formation energy is from the elements' crystals and molecules, whose runs had their own cutoff and k-meshes, with no correction. The electrons' responses are plain r²SCAN's. ε∞ is from our DFT code, by perturbation theory on a 3×3×3 mesh, with the cells as VASP had relaxed them. The ions' part of κ is VASP's, with Born charges from a finite field at one k-point. The spectrum is VASP's, of independent electrons on a 3×3×3 mesh, with the empty bands raised by HSE06's shift. Tauc's line is fitted where α is 30,000 to 200,000 per cm, and no gap is given where it ends well below the cells' lowest transitions. The index is at 633 nm, from our DFT code's ε∞, with that spectrum's dispersion.", "check_against_measurements": {"summary": "Against measurements on dense films and bulk glasses of oxides and oxynitrides, this method's mean error, and its root-mean-square error in a change, were: density 1% low and 5% (45 cases); Young's modulus 18% low and 21% (29 cases); index 1% high and 3% (34 cases); dielectric constant κ 3% low and 37% (76 cases); Tauc gap 13% low and 23% (31 cases, and 1 with no value). Over amorphous materials of all sorts, they were 1% high and 2% for 50 bond lengths, and 1% high and 13% for 53 coordination numbers. No formation energy or thermal conductivity was compared. Those cases had ε∞ from VASP's finite field at one k-point, so the index and κ with our DFT code's ε∞ haven't been compared with measurements.", "properties": {"density": {"bar": "met", "least_change_taken_as_resolved": "12%"}, "Young's modulus": {"bar": "missed, with an error in a change of 21% (23% among films), against a bar of 11% and 64% for predicting no change", "least_change_taken_as_resolved": "26%"}, "refractive index": {"bar": "missed, with an error in a change of 4.1% among films, against a bar of 3.5% and 19% for predicting no change", "least_change_taken_as_resolved": "7%"}, "dielectric constant κ": {"bar": "missed, with an error in a change of 37% (45% among films), against a bar of 15% and 90% for predicting no change", "least_change_taken_as_resolved": "57%"}, "mean bond length": {"bar": "missed, with an error in a change of 2.7% among films, against a bar of 2% and 22% for predicting no change", "least_change_taken_as_resolved": "4%"}, "mean coordination number": {"bar": "missed, with an error in a change of 13% (15% among films), against a bar of 10% and 69% for predicting no change", "least_change_taken_as_resolved": "17%"}}}, "density_g_per_cm3": {"mean": 6.818, "standard_error": 0.051, "cells": 6}, "youngs_modulus_gpa": {"mean": 106.896, "standard_error": 4.045, "cells": 6}, "refractive_index": {"mean": 2.189, "standard_error": 0.003, "cells": 4}, "static_dielectric_constant": {"mean": 15.927, "standard_error": 0.307, "cells": 4}, "mean_coordination": {"mean": 5.662, "standard_error": 0.03, "cells": 6}, "mean_bond_length_angstrom": {"mean": 2.141, "standard_error": 0.004, "cells": 6}, "formation_energy_ev_per_atom": {"mean": -1.779, "standard_error": 0.008, "cells": 6}, "reuss_lower_bound_on_youngs_modulus_gpa": 93.719, "neighbours": {"In": {"O": {"number": 5.62, "median_distance_angstrom": 2.157}}, "O": {"In": {"number": 2.854, "median_distance_angstrom": 2.157}, "Sn": {"number": 0.696, "median_distance_angstrom": 2.072}}, "Sn": {"O": {"number": 5.844, "median_distance_angstrom": 2.072}}}, "notes_on_the_results": {"remarks": ["2 of the 6 melts showed Bragg peaks at first, and ended amorphous only when cooled again, faster.", "HSE06's highest filled and lowest empty levels at Γ, which may be a defect's, lie 2.08, 1.98, 2.24, 1.95 eV apart in the cells. It puts the six levels on each side of the gap 1.05 eV further apart, on average, than r²SCAN does.", "No Tauc gap is given, since the fitted line ends below the cells' lowest transitions.", "The cells' own indices are 2.184, 2.184, 2.193, 2.196, and those cells' mean density is 6.790 g/cm³."]}, "run_times": ["r²SCAN response to a field in our DFT code, 4 runs (101 to 104 atoms): 30 to 38 s each on one H100."]}